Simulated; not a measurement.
{"formula": "DyRu2SiC", "space_group": "Cmcm", "property": "plasma frequency and Fermi velocity", "method": {"name": "r²SCAN", "program": "Our DFT code and BoltzTraP2 26.3.1", "known_error": "In our tests on 28 metals, its plasma frequencies missed the measured ones by 13% in the median and were mostly too high, most of all in the magnets Fe and FeSn, at 1.7 and 2.6 times the measured."}, "notes": ["BoltzTraP2 interpolated the bands from 264 irreducible k-points. The sums over the Fermi surface are at 300 K, without spin–orbit coupling. The plasma frequency is Drude's, unscreened. All electrons are taken to have one mean free path λ, which isn't calculated. Correlations that make electrons heavier are left out.", "The remaining notes are on the crystal's structure and ground state.", "Dy is calculated as trivalent, with its 4f electrons held in the core, so their moment and levels are left out. Its PAW file is pslibrary's, regenerated with an added f projector that was set by agreement with VASP."], "values": {"plasma_frequency_eV": 3.4, "rms_fermi_velocity_1e5_m_per_s": 3.9, "resistivity_times_mean_free_path_1e-16_ohm_m2": 17.6, "lowest_plasma_frequency_eV": 2.81, "highest_plasma_frequency_eV": 3.91, "resistivity_times_mean_free_path_along_best_axis_1e-16_ohm_m2": 13.5, "resistivity_times_mean_free_path_along_worst_axis_1e-16_ohm_m2": 24.0}, "structure": {"cell": {"a": 3.794, "b": 11.046, "c": 7.105}, "sites": [["Dy", "4c", 0, 0.452, 0.25], ["Ru", "8f", 0, 0.164, 0.0568], ["Si", "4c", 0, 0.7306, 0.25], ["C", "4a", 0, 0, 0]], "relaxed_in": "r²SCAN", "starting_structure": "a calculated one from the Materials Project"}, "ground_state": {"method": "r²SCAN", "program": "our DFT code", "energy_above_hull_meV_per_atom": 0, "magnetic_order_without_4f_moments": "none"}, "notes_on_the_results": {"notes": ["The plasma frequency is 3.91 eV along c, 3.39 along a and 2.81 along b, with a root mean square of 3.40. On their own k-mesh, these sums have 0.43 states per eV and atom at the Fermi level.", "The resistivity times λ is 13.5 × 10⁻¹⁶ Ω m² along c, 18.3 along a and 24.0 along b, with a harmonic mean of 17.6."]}, "run_times": {"this_property": ["Our DFT code, r²SCAN single point with band energies, 3 runs (10 atoms, 288 k-points): from 8 s (bands at 102 k-points) to 15 s (bands at 320 k-points) on 16 vCPUs (AMD EPYC), summing to 34 s.", "BoltzTraP2, band interpolation and Boltzmann transport, 2 runs (10 atoms, 5 bands): 5 s (102 irreducible k-points) and 5 s (264 irreducible k-points) on 4 vCPUs (AMD EPYC).", "Together these used 9.7 vCPU-minutes."]}}